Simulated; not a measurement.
{"formula": "NiF2", "space_group": "P4_2/mnm", "property": "the elastic constants, and the bulk, shear and Young's moduli", "method": {"name": "small strains, starting from the crystal as relaxed in rVV10", "program": "VASP 6.6.1", "run_in": "rVV10", "as_run": ["VASP strained the relaxed crystal, in rVV10."], "in_general": "The cell is strained slightly along each independent direction, its atoms are relaxed, and the elastic constants are read from the stresses, in the ground state's own method and magnetic order. The moduli are Hill's means for a dense polycrystal at 0 K. They say how a perfect crystal gives at first, and nothing of when it yields or breaks. Our DFT code, VASP or ABINIT gives the forces and stresses, and our own scripts fit the constants to them. Outside our DFT code they also relax the atoms, and they correct VASP's stress for its cutoff."}, "notes": ["VASP strained the relaxed crystal, in rVV10."], "caution": "Some of these results are doubtful; see the notes after them.", "structure": {"cell": {"a": 4.696, "c": 3.112}, "sites": [["Ni", "2a", 0, 0, 0], ["F", "4f", 0.303, 0.303, 0]], "relaxed_in": "rVV10", "starting_structure": "a measured one from the Crystallography Open Database"}, "values": {"bulk_modulus_in_GPa": 118, "shear_modulus_in_GPa": 36, "Young's_modulus_in_GPa": 98}, "notes_on_the_results": {"notes": ["Elastic constants in GPa (atoms relaxed under strains of about 1%, x along a and y in the plane of a and b): C₁₁ = 133, C₁₂ = 114, C₁₃ = 92.2, C₃₃ = 211, C₄₄ = 38.2, C₆₆ = 93.7.", "A polycrystal, by Hill's mean: bulk modulus 118 GPa, shear modulus 35.9 GPa, Young's modulus 97.9 GPa, Poisson's ratio 0.36. The crystal is so anisotropic that the mean is only a rough guide, since Reuss's and Voigt's bounds put the shear modulus between 26.0 and 45.9 GPa."]}, "run_times": {"this_calculation": ["The learned potential PET-OMat, finite-difference Hessian to precondition DFT's relaxation, 5 runs (6 atoms): 8 to 9 s each on 4 vCPUs (AMD EPYC), summing to 41 s.", "VASP, rVV10 relaxation in a fixed cell for the elastic constants, 5 runs (6 atoms, 250 k-points, spin-polarised): from 66 s (2 steps) to 5.1 min (4 steps) on 16 vCPUs, summing to 14 min.", "Together these used 3.9 vCPU-hours."]}}